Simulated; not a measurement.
{"material": "amorphous B₁O₁.₀₉N₀.₂₇ on GaN", "family": "amorphous insulators on GaN and silicon carbide", "design": {"channel": "GaN", "host": "B", "guest": null, "share": 0.2, "nitrogen": 0.2}, "what": "one cell of amorphous B₁O₁.₀₉N₀.₂₇", "formula": "B58N16O63", "method": "Quenched from the melt with the learned potential PET-MAD, which also gave the vibrations, and relaxed with its cell in r²SCAN (our DFT code). The gap with vibrations is from one snapshot, so its difference from the gap at rest is noisy. A gap is at Γ. It passes over one filled level for every 20 anions, and up to as many empty ones that are spread over fewer than ten atoms. The optical permittivity is from r²SCAN in VASP.", "check_against_measurements": {"summary": "Barriers for holes were compared with 18 photoemission values from three groups, mostly of simple oxides on GaN. A change of insulator within one group's values was 0.63 eV off, against 1.03 eV for predicting no change, but among the metal oxides alone it was hardly better than predicting no change. Barriers for electrons failed the same check (1.6 eV off, no better than no change), and oxynitrides, the interface's own dipole and the other properties are unchecked.", "properties": {"barrier for holes": {"bar": "missed, with an error in a change of 0.63 eV, where 0.5 was allowed and predicting no change gives 1.03", "least_change_taken_as_resolved": "0.65 eV"}}, "failed": {"barrier for electrons": "an error in a change of 1.63 eV, against a bar of 0.50 and 1.60 for predicting no change"}}, "known_limit": "Against 12 measured cases on GaN and SiC, ten of this method's conduction edges were within about 0.8 eV, as often high as low. MgO's was about 3 eV too low, and that of an oxide of Al and Ti 1.5 eV too high. So a change in the barrier for electrons between insulators was no better than predicting none.", "caveats": ["By our own rule, a cell is partly crystallised if its cations' strongest Bragg peak is over half a perfect crystal's. Glassy ones have 0.15 to 0.4 of it, and some lie between.", "The hybrid's gaps of these glasses can miss those of real films by about 2 eV either way. Silica's is 9.9 eV against a measured 8.9 (Afanas'ev and Stesmans, 2000), and MgO's barriers on GaN are 2.3 eV for holes and 0.1 for electrons, against a measured 1.2 and 2.8 (Supardan and colleagues, 2019)."], "quench_ps": 13.8, "partly_crystallised": false, "density_g_cm3": 1.51, "optical_permittivity_zz": 2.063, "gap_ev": {"r2scan": 5.209, "hse06": 6.132, "dielectric_dependent_pbe0": 8.962, "dielectric_dependent_pbe0_with_vibrations": 8.444}, "cations": {"B": {"anions_around": 2.983, "median_bond_angstrom": 1.383}}, "largest_force_left_ev_angstrom": 0.054, "structure_from_learned_potential": {"lattice_angstrom": [[12.454, 0.0, 0.0], [0.0, 12.454, 0.0], [0.0, 0.0, 12.454]], "sites_fractional": [["B", 0.7355, 0.5182, 0.7076], ["B", 0.0839, 0.2445, 0.8311], ["B", 0.5368, 0.1611, 0.7127], ["N", 0.9802, 0.0291, 0.2527], ["B", 0.2504, 0.7753, 0.8796], ["B", 0.6024, 0.2587, 0.1849], ["B", 0.5665, 0.6308, 0.53], ["O", 0.7155, 0.3816, 0.4788], ["N", 0.5398, 0.1453, 0.8292], ["O", 0.5959, 0.7071, 0.6057], ["B", 0.6159, 0.0612, 0.8565], ["O", 0.1808, 0.6925, 0.8799], ["O", 0.9453, 0.0465, 0.9035], ["O", 0.3759, 0.5029, 0.425], ["B", 0.0741, 0.7052, 0.2058], ["B", 0.5516, 0.8081, 0.3113], ["O", 0.5422, 0.4121, 0.4087], ["B", 0.3174, 0.379, 0.6061], ["O", 0.0363, 0.2151, 0.9192], ["O", 0.8789, 0.7668, 0.4499], ["B", 0.1225, 0.6741, 0.7868], ["B", 0.9517, 0.1488, 0.9639], ["N", 0.6326, 0.1403, 0.6496], ["B", 0.5577, 0.9828, 0.4073], ["O", 0.5235, 0.2056, 0.242], ["B", 0.6391, 0.8659, 0.7873], ["B", 0.8077, 0.6604, 0.0349], ["B", 0.6269, 0.444, 0.469], ["O", 0.1314, 0.935, 0.5595], ["B", 0.5449, 0.2503, 0.8787], ["O", 0.918, 0.5839, 0.4285], ["O", 0.4265, 0.9008, 0.7216], ["O", 0.9052, 0.7072, 0.018], ["O", 0.486, 0.6581, 0.4625], ["B", 0.5438, 0.1014, 0.2702], ["O", 0.7121, 0.0755, 0.9005], ["N", 0.5842, 0.9496, 0.8238], ["O", 0.107, 0.6087, 0.1639], ["O", 0.5524, 0.2666, 0.9856], ["B", 0.0178, 0.1901, 0.6224], ["O", 0.114, 0.31, 0.3731], ["B", 0.6986, 0.526, 0.9191], ["O", 0.5753, 0.876, 0.3933], ["B", 0.6086, 0.4227, 0.8497], ["O", 0.0847, 0.9253, 0.3783], ["N", 0.1543, 0.6104, 0.6985], ["B", 0.1123, 0.3935, 0.3042], ["B", 0.6789, 0.698, 0.6743], ["O", 0.6174, 0.0293, 0.4884], ["O", 0.4065, 0.9487, 0.9059], ["B", 0.7786, 0.1651, 0.8789], ["B", 0.1075, 0.5184, 0.224], ["O", 0.8674, 0.8827, 0.8472], ["O", 0.1705, 0.9948, 0.2242], ["O", 0.176, 0.4283, 0.2184], ["B", 0.2542, 0.9255, 0.2307], ["B", 0.4647, 0.9355, 0.8165], ["B", 0.8814, 0.8755, 0.4366], ["O", 0.7782, 0.4336, 0.6542], ["B", 0.0387, 0.3138, 0.4562], ["B", 0.3936, 0.8675, 0.9799], ["B", 0.441, 0.4198, 0.4539], ["O", 0.2565, 0.8359, 0.7866], ["B", 0.0786, 0.9862, 0.2827], ["O", 0.7656, 0.2148, 0.7805], ["N", 0.7423, 0.6815, 0.1232], ["O", 0.1848, 0.302, 0.826], ["B", 0.0865, 0.608, 0.6023], ["N", 0.0372, 0.4823, 0.3099], ["O", 0.5876, 0.3601, 0.1431], ["B", 0.7632, 0.3584, 0.576], ["O", 0.7825, 0.2519, 0.5961], ["O", 0.0269, 0.7281, 0.7757], ["B", 0.7179, 0.1057, 0.191], ["B", 0.9223, 0.9445, 0.9234], ["O", 0.556, 0.3369, 0.808], ["B", 0.9081, 0.0103, 0.6055], ["B", 0.9611, 0.7929, 0.0576], ["O", 0.2963, 0.8498, 0.6014], ["N", 0.9928, 0.6703, 0.587], ["O", 0.9776, 0.1321, 0.0774], ["B", 0.8627, 0.8887, 0.7391], ["O", 0.6806, 0.7791, 0.7563], ["N", 0.4511, 0.8084, 0.2537], ["O", 0.5315, 0.2004, 0.4941], ["O", 0.447, 0.2021, 0.6638], ["B", 0.7301, 0.1989, 0.6791], ["O", 0.9592, 0.099, 0.6376], ["B", 0.1728, 0.2892, 0.7165], ["O", 0.7001, 0.2118, 0.166], ["O", 0.1462, 0.5353, 0.541], ["O", 0.7561, 0.6231, 0.6747], ["O", 0.4676, 0.8556, 0.0609], ["B", 0.2153, 0.5379, 0.6318], ["B", 0.4034, 0.6072, 0.4089], ["O", 0.7756, 0.5913, 0.953], ["N", 0.6731, 0.506, 0.8035], ["B", 0.598, 0.1244, 0.5381], ["B", 0.9317, 0.0853, 0.159], ["B", 0.9752, 0.4922, 0.4042], ["O", 0.3132, 0.7944, 0.9683], ["O", 0.488, 0.044, 0.346], ["O", 0.0318, 0.2261, 0.5189], ["B", 0.1661, 0.7878, 0.362], ["B", 0.4231, 0.8712, 0.1605], ["O", 0.0291, 0.783, 0.1445], ["O", 0.6332, 0.7348, 0.2888], ["O", 0.6206, 0.5364, 0.5305], ["O", 0.1839, 0.7736, 0.4715], ["O", 0.2424, 0.3064, 0.6342], ["O", 0.8306, 0.9763, 0.6797], ["B", 0.688, 0.7081, 0.2042], ["O", 0.0905, 0.7243, 0.3136], ["B", 0.0512, 0.9434, 0.4833], ["B", 0.9295, 0.6749, 0.487], ["O", 0.6309, 0.0471, 0.2289], ["B", 0.5896, 0.3628, 0.0341], ["B", 0.3227, 0.8631, 0.7051], ["O", 0.8841, 0.8006, 0.677], ["N", 0.623, 0.446, 0.9633], ["O", 0.8342, 0.9173, 0.3456], ["B", 0.352, 0.769, 0.302], ["O", 0.9548, 0.8938, 0.0166], ["N", 0.8196, 0.0577, 0.1927], ["B", 0.4602, 0.2484, 0.5628], ["O", 0.3423, 0.6674, 0.3434], ["B", 0.9678, 0.7321, 0.6828], ["N", 0.9397, 0.9509, 0.5097], ["B", 0.2036, 0.8528, 0.5437], ["O", 0.3084, 0.4841, 0.6409], ["N", 0.4059, 0.3466, 0.5368], ["N", 0.0695, 0.2382, 0.7114], ["O", 0.9706, 0.4011, 0.4698], ["O", 0.339, 0.9422, 0.1615], ["N", 0.2563, 0.8317, 0.2972], ["O", 0.8467, 0.2014, 0.9515], ["B", 0.8717, 0.9937, 0.276]]}, "structure_after_r2scan": {"lattice_angstrom": [[14.127, -0.18, -0.589], [-0.18, 12.016, 0.033], [-0.589, 0.033, 12.073]], "sites_fractional": [["B", 0.726, 0.5272, 0.6674], ["B", 0.1054, 0.2113, 0.8608], ["B", 0.5525, 0.1561, 0.7131], ["N", 0.9794, 0.0363, 0.2599], ["B", 0.295, 0.7857, 0.8697], ["B", 0.6454, 0.296, 0.1826], ["B", 0.545, 0.6331, 0.5194], ["O", 0.6538, 0.3799, 0.4479], ["N", 0.5873, 0.1422, 0.8302], ["O", 0.5943, 0.7167, 0.5804], ["B", 0.6541, 0.0544, 0.845], ["O", 0.2296, 0.7022, 0.8672], ["O", 0.958, 0.0188, 0.9233], ["O", 0.3568, 0.5021, 0.4558], ["B", 0.0468, 0.7024, 0.2406], ["B", 0.4977, 0.8045, 0.2721], ["O", 0.4872, 0.3911, 0.4241], ["B", 0.3053, 0.3428, 0.6313], ["O", 0.0528, 0.1852, 0.9413], ["O", 0.8978, 0.7639, 0.4594], ["B", 0.1624, 0.6815, 0.779], ["B", 0.9603, 0.1343, 0.9597], ["N", 0.6163, 0.1389, 0.6284], ["B", 0.5468, 0.9853, 0.3642], ["O", 0.5678, 0.2383, 0.2167], ["B", 0.6658, 0.8733, 0.7517], ["B", 0.7634, 0.6883, 0.0445], ["B", 0.5728, 0.4341, 0.4621], ["O", 0.1509, 0.9591, 0.571], ["B", 0.6007, 0.2535, 0.8726], ["O", 0.9204, 0.5739, 0.4356], ["O", 0.4524, 0.9112, 0.7159], ["O", 0.8537, 0.706, 0.0924], ["O", 0.4651, 0.6619, 0.4569], ["B", 0.5814, 0.1321, 0.2547], ["O", 0.7475, 0.0635, 0.8772], ["N", 0.614, 0.942, 0.8051], ["O", 0.0664, 0.6108, 0.1802], ["O", 0.6144, 0.2812, 0.9809], ["B", 0.0333, 0.1827, 0.6466], ["O", 0.0766, 0.2896, 0.3701], ["B", 0.7015, 0.5641, 0.8907], ["O", 0.5533, 0.8755, 0.3375], ["B", 0.6387, 0.4357, 0.8253], ["O", 0.083, 0.9331, 0.3903], ["N", 0.172, 0.6067, 0.6916], ["B", 0.0649, 0.3736, 0.296], ["B", 0.6837, 0.7104, 0.63], ["O", 0.5819, 0.0183, 0.4685], ["O", 0.4837, 0.9227, 0.9157], ["B", 0.8055, 0.1504, 0.836], ["B", 0.0596, 0.5077, 0.2232], ["O", 0.8819, 0.8479, 0.8698], ["O", 0.1365, 0.9828, 0.2173], ["O", 0.1132, 0.413, 0.207], ["B", 0.2152, 0.9201, 0.2264], ["B", 0.5084, 0.923, 0.8121], ["B", 0.9102, 0.8767, 0.4564], ["O", 0.7472, 0.4307, 0.6178], ["B", 0.0265, 0.2983, 0.4639], ["B", 0.4213, 0.8868, 0.9892], ["B", 0.4056, 0.4065, 0.4773], ["O", 0.3007, 0.8494, 0.7754], ["B", 0.0655, 0.985, 0.2862], ["O", 0.7705, 0.1963, 0.7354], ["N", 0.6826, 0.7066, 0.0999], ["O", 0.2054, 0.242, 0.8717], ["B", 0.1001, 0.6014, 0.5972], ["N", 0.0003, 0.4638, 0.3058], ["O", 0.6355, 0.3998, 0.1324], ["B", 0.7181, 0.3551, 0.5375], ["O", 0.7411, 0.2458, 0.5485], ["O", 0.0788, 0.7385, 0.7738], ["B", 0.7475, 0.1443, 0.2272], ["B", 0.9163, 0.9241, 0.9513], ["O", 0.6025, 0.3356, 0.7898], ["B", 0.9402, 0.9973, 0.6328], ["B", 0.9168, 0.7916, 0.1132], ["O", 0.3134, 0.9084, 0.5939], ["N", 0.0173, 0.6654, 0.5882], ["O", 0.9428, 0.1464, 0.0766], ["B", 0.8927, 0.8552, 0.7595], ["O", 0.7102, 0.8018, 0.7021], ["N", 0.3961, 0.8187, 0.2531], ["O", 0.4783, 0.1685, 0.4965], ["O", 0.4617, 0.1911, 0.6858], ["B", 0.7128, 0.1888, 0.6409], ["O", 0.9691, 0.0996, 0.6669], ["B", 0.195, 0.2473, 0.757], ["O", 0.7339, 0.2526, 0.1912], ["O", 0.1394, 0.5174, 0.5363], ["O", 0.7461, 0.6302, 0.6204], ["O", 0.436, 0.927, 0.0933], ["B", 0.2078, 0.5171, 0.6298], ["B", 0.3808, 0.6065, 0.4203], ["O", 0.7551, 0.6479, 0.9354], ["N", 0.6853, 0.5267, 0.7723], ["B", 0.5599, 0.1105, 0.525], ["B", 0.9252, 0.1027, 0.1723], ["B", 0.9617, 0.4769, 0.4085], ["O", 0.3517, 0.8071, 0.965], ["O", 0.5109, 0.0638, 0.2894], ["O", 0.0399, 0.2159, 0.539], ["B", 0.1648, 0.7844, 0.3806], ["B", 0.3705, 0.9008, 0.1691], ["O", 0.9893, 0.7823, 0.1971], ["O", 0.5414, 0.7204, 0.2186], ["O", 0.5808, 0.5298, 0.5267], ["O", 0.1984, 0.7913, 0.4922], ["O", 0.2645, 0.2579, 0.685], ["O", 0.8725, 0.9489, 0.6964], ["B", 0.616, 0.7149, 0.1621], ["O", 0.0893, 0.7149, 0.3478], ["B", 0.0679, 0.9506, 0.5005], ["B", 0.9446, 0.6682, 0.4936], ["O", 0.6698, 0.0866, 0.263], ["B", 0.6331, 0.3909, 0.0207], ["B", 0.3547, 0.8903, 0.6971], ["O", 0.92, 0.7645, 0.7042], ["N", 0.6466, 0.4737, 0.9389], ["O", 0.8603, 0.9346, 0.3732], ["B", 0.3174, 0.7685, 0.3045], ["O", 0.9109, 0.8916, 0.0603], ["N", 0.8356, 0.0941, 0.2297], ["B", 0.4379, 0.2255, 0.5774], ["O", 0.318, 0.6643, 0.3541], ["B", 0.0063, 0.7248, 0.6902], ["N", 0.9752, 0.9414, 0.5382], ["B", 0.2205, 0.8863, 0.5523], ["O", 0.2804, 0.45, 0.6516], ["N", 0.3788, 0.3227, 0.5565], ["N", 0.0941, 0.2244, 0.7369], ["O", 0.9663, 0.3848, 0.479], ["O", 0.285, 0.9485, 0.1579], ["N", 0.2294, 0.8261, 0.2994], ["O", 0.8845, 0.1904, 0.8881], ["B", 0.8877, 0.0151, 0.3012]]}, "run_times": ["r²SCAN and HSE06 on the channel's crystal in our DFT code (4 atoms): 11 s on 16 vCPUs (Intel Xeon).", "melt, quench and vibrations of the glass with PET-MAD, 6 runs (137 atoms): 1,628 to 3,449 s each on 4 vCPUs (AMD EPYC, Intel Xeon).", "r²SCAN relaxation of the glass in our DFT code, 6 runs (137 atoms): 357 to 791 s each on 16 vCPUs (AMD EPYC, Intel Xeon).", "levels of the glass in our DFT code, once with HSE06 and twice with dielectric-dependent PBE0, 6 runs (137 atoms): 206 to 301 s each on 16 vCPUs (AMD EPYC).", "melt and quench of the insulator on the channel with PET-MAD, 10 runs (318 atoms): 726 to 1,515 s each on 16 vCPUs (AMD EPYC, Intel Xeon).", "r²SCAN relaxation of the stack in our DFT code, 10 runs (408 atoms): 439 to 1,673 s each on 16 vCPUs (AMD EPYC, Intel Xeon)."]}